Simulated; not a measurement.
{"formula": "K2Sb4S7", "space_group": "C2/c", "property": "relaxed structure and formation energy", "method": {"name": "r²SCAN+rVV10", "program": "dft", "known_error": "On compounds with a large volume per atom in our tests, it missed measured formation enthalpies by 0.06 eV per atom and volumes by 1.7% on average. Its competing phases and elements may have used any of our builds. Put on one zero, their energies agreed within 0.13 meV per atom in nine of ten, but about one magnetic run in fifty ended in another state."}, "notes": ["A learned potential took the relaxation's first steps, and DFT finished it. No distortion of lower symmetry was looked for, except any that an order of spins or orbitals brings, so the crystal may be unstable against one.", "The values with spin–orbit coupling rest on a further run, with no atom moved. All the others leave it out.", "The hull is built from a list of measured and predicted phases of these elements, in the same method. Most of those were relaxed by a learned potential and then loosely by DFT, which in a few left the potential's cell as it was.", "A label such as Sb1 counts that element's sites, in the structure's order.", "The formation energy is relative to bcc K, rhombohedral Sb and orthorhombic S₈.", "The gap in r²SCAN+rVV10 is typically 20 to 30% too narrow, by our tests."], "structure": {"cell": {"a": 10.017, "b": 7.963, "c": 17.625, "beta": 95.48}, "sites": [["K", "8f", 0.1642, 0.1144, 0.205], ["Sb", "8f", 0.0059, 0.3745, 0.6191], ["Sb", "8f", 0.1725, 0.0272, 0.4678], ["S", "4e", 0, 0.4918, 0.25], ["S", "8f", 0.0265, 0.2033, 0.0391], ["S", "8f", 0.1163, 0.1246, 0.8438], ["S", "8f", 0.2275, 0.247, 0.6293]], "relaxed_in": "r²SCAN+rVV10", "before_relaxation": {"source": "a measured one from the Crystallography Open Database", "space_group": "C2/c", "cell": {"a": 10.13, "b": 7.95, "c": 17.63, "beta": 95.1}, "sites": [["K", "8f", 0.1589, 0.1157, 0.2048], ["Sb", "8f", 0.0072, 0.3759, 0.6193], ["Sb", "8f", 0.1714, 0.0249, 0.4678], ["S", "4e", 0, 0.4932, 0.25], ["S", "8f", 0.0236, 0.2031, 0.0393], ["S", "8f", 0.1143, 0.1268, 0.8445], ["S", "8f", 0.2273, 0.248, 0.6289]]}}, "values": {"formation_energy_eV_per_atom": -0.67, "energy_above_hull_meV_per_atom": 0, "cohesive_energy_eV_per_atom": 3.33, "band_gap_eV": 1.6, "gap_is_direct": false, "least_direct_gap_eV": 1.82, "density_g_per_cm3": 3.75, "volume_Å3_per_atom": 26.91, "magnetic_order": "none", "formation_energy_with_spin_orbit_eV_per_atom": -0.663, "band_gap_with_spin_orbit_eV": 1.59, "least_direct_gap_with_spin_orbit_eV": 1.8, "dimensions_of_bonding": 3, "is_polar": false, "nearest_neighbours_Å": {"Sb–S": 2.43, "K–S": 3.17}, "neighbours": {"K": "8 S at 3.17 to 3.55 Å", "Sb1": "4 S (3 at 2.43 to 2.55 and 1 at 3.09 Å) [SbS₃ trigonal pyramid; 1 more S at 3.66 Å]", "Sb2": "4 S at 2.43 to 2.74 Å [SbS₄, all to one side, with angles of 81 to 167°]", "S1": "2 Sb at 2.55 Å (131° apart) and 4 K (2 at 3.52 and 2 at 3.55 Å)", "S2": "3 Sb (1 at 2.43, 1 at 2.73 and 1 at 3.09 Å, the nearest two 94° apart) and 1 K at 3.19 Å", "S3": "2 Sb at 2.46 and 2.51 Å (103° apart) and 3 K (1 at 3.17, 1 at 3.20 and 1 at 3.43 Å)", "S4": "2 Sb at 2.43 and 2.74 Å (94° apart) and 2 K at 3.21 and 3.26 Å"}, "shortest_distances_of_other_pairs_Å": {"Sb–Sb": 3.76, "K–K": 3.79, "K–Sb": 3.87}, "lowest_mixture_of_other_formulas": [{"formula": "KSb5S8", "space_group": "Pc", "share_of_atoms": 0.538, "formation_energy_eV_per_atom": -0.488, "structure_is_from": "the Materials Project"}, {"formula": "KSbS2", "space_group": "C2/c", "share_of_atoms": 0.462, "formation_energy_eV_per_atom": -0.869, "structure_is_from": "the Materials Project"}], "energy_above_that_mixture_meV_per_atom": -5}, "measured": ["Measured at an unlisted temperature: a = 10.130 Å, b = 7.950 Å, c = 17.630 Å and β = 95.10° (Zeitschrift für Naturforschung B 27, 735, 1972; COD 7222844). The relaxed volume is 1.0% smaller. In the measured cell, the relaxed fractional coordinates put every atom within 0.06 Å of its measured place.", "Measured: volume 27.20 Å³/atom (diffraction)."], "notes_on_the_results": {"notes": ["Through its 4 S, Sb1 shares an edge with 1 Sb, and corners with 3 Sb (Sb–S–Sb 94 to 131°). Through its 4 S, Sb2 shares edges with 2 Sb, and corners with 2 Sb (Sb–S–Sb 94 to 101°). That count leaves out K.", "An estimate puts this formula's other structure higher. It rests on a stored DFT result in the DFT code's r²SCAN, shifted by a fit to the scale of the DFT code's r²SCAN+rVV10. Only the shift depends on a structure that a learned potential relaxed.", "No moments survive from a start with parallel spins.", "The band gap is indirect, from Γ to a point near k = (1, 0, −0.38). The least direct gap lies at the zone-boundary point k = (1, 0, 0). Here k is in the reciprocal axes of the conventional cell."]}, "run_times": {"relaxation_and_ground_state": ["The learned potential PET-MAD, first guess at the structure, which DFT may not use (26 atoms): 12 s on 4 vCPUs (AMD EPYC).", "r²SCAN+rVV10 single point, 3 runs (26 atoms): from 8 s (9 k-points) to 58 s (64 k-points) on 4 vCPUs, summing to 1.7 min.", "r²SCAN+rVV10 relaxation (26 atoms, 16 k-points, 8 steps): 5 s on one H100 GPU.", "r²SCAN+rVV10 single point with band energies, 3 runs (26 atoms, 16 k-points): from 6 s (bands at 10 k-points) to 17 s (bands at 50 k-points) on 16 vCPUs (AMD EPYC), summing to 39 s.", "r²SCAN+rVV10 single point with band energies (26 atoms, 16 k-points, bands at 16 k-points): 34 s on 4 vCPUs (Intel Xeon Platinum 8488C).", "r²SCAN+rVV10+SOC single point with band energies (26 atoms, 9 k-points, bands at 13 k-points): 15 s on 16 vCPUs (AMD EPYC).", "Together these used 24 vCPU-minutes and 5 s of an H100."]}}